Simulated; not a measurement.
{"property": "hyperfine couplings of a paramagnetic defect, as ESR and ENDOR would see them", "host": "wurtzite AlN", "formula": "AlN", "defect": "Hg on a site of Al", "symbol": "Hg_Al", "charge": 1, "spin_S": "1", "method": "Every coupling is calculated by DFT, and not measured, in the plane-wave PAW program VASP 6.6.1 (a patched build), with the tensors as in Szász, Hornos, Marsman and Gali (Phys. Rev. B 88, 075202). Each is under its method's name: the screened hybrid HSE06; DD-PBE0, an unscreened hybrid with a share of 1/ε∞ = 0.236 of exact exchange (with ε∞ from r²SCAN in our DFT code); the meta-GGA r²SCAN; or the GGA PBEsol. With less exact exchange a trapped carrier tends to spread further. The cell has 160 sites, on r²SCAN's lattice from our DFT code, with the Γ point alone, a cutoff of 400 eV and the PAW files Al_GW, Hg and N. The starting structure and the spin came from an earlier search over sites, shapes and spins, in r²SCAN and HSE06 in our DFT code. HSE06 relaxed it at that spin, aiming at forces under 0.05 eV/Å. Each method was then made self-consistent at that one structure and spin, from HSE06's orbitals. To show the one k-point's error, which is probably smaller in the hybrids, PBEsol was also run on a 2×2×2 Monkhorst–Pack mesh. The contact term includes VASP's perturbative term for the core's polarisation at N, which VASP finds with a GGA's potential in every method. It leaves out the frozen core's polarisation at Al and Hg. No zero-field splitting is given, since this method can't give one for spins on heavier atoms or on separate anions. The calculation is scalar-relativistic, with no spin–orbit coupling, and so has no g shift and no orbital term. It has no vibrations either. Nuclear spins, moments and abundances are from EasySpin's table, after Stone (IAEA INDC(NDS)-0658 and 0650).", "lab_check": "For nuclei other than transition-metal guests' own, the method passed its check against 73 measured couplings of 45 centres: HSE06's median error in a coupling's size was 7%, with 65 within 30%. DD-PBE0's was 7%, r²SCAN's 10% and PBEsol's 19%. HSE06's median error in 16 measured quadrupole couplings' sizes was 8%, and 58 of 71 centres had the point group of their source's model. Signs weren't checked, and many of the measured values were read from abstracts or from others' tables. Another 8 measured centres have no finished calculation.", "known_error": "In tests in HSE06 on a few centres, the largest coupling of the atom with the most spin changed by up to 7% in a cell twice as large (5 centres, in SiC, AlN, Si₃N₄ and HfO₂), by up to 3% with a higher cutoff and finer grids (9 centres), and by under 1% when relaxed further (10). In the first two of those tests, weaker couplings changed by up to 11% and 6%. All of those were at the Γ point. For five more centres in smaller cells of InGaZnO₄, In₂O₃ and ZnO, three of them at a mean-value point, the higher cutoff and finer grids changed none by over 4%. In narrower gaps the spin reaches further, and the errors are larger: for Se⁺ in Si, in PBEsol, 512 sites on a mesh changed the nearest Si's coupling by about 20%, and a weaker one by over a factor of two. Each PAW file was tested on a few small radicals or free ions, against all-electron X2C in PySCF in the same functional, with the coupling's operator by our own code. Each isotope below has VASP's error in a for the worst test with s-like spin, and for the worst with pure p or d spin, whose a comes from polarisation alone, where there was such a test. Those errors are percentages of the all-electron HSE06 value, and a positive one lies on the side away from zero. With p or d spin, much of r²SCAN's and PBEsol's difference from HSE06 in a is this error in the core's treatment, so b and the atoms' spins compare the functionals more fairly. The field gradients weren't tested in that way. Quadrupole couplings of B, Zn, Ga, Ge and In may be somewhat off. Searching 47 defects again, with three times the random moves, found a state that was over 0.1 eV lower at 5 of their 154 stable charges (3%), all in oxides.", "definitions": "Couplings are for H = S·A·I, with the state's whole spin S, and include the sign of the isotope's magnetic moment. The isotropic part a is the contact term. The axial part b is half of the dipolar principal value of largest size, so an axial tensor has a + 2b along its axis and a − b across it. At g = 2, 28.0 MHz splits a line by 1 mT. Vzz is the electric field gradient's principal value of largest size, and η is |Vxx − Vyy|/|Vzz|. In the methods other than HSE06, b and Vzz are from the principal values whose axes lie nearest to HSE06's. An atom's spin is the net spin, in electrons, of all the space that is nearer to it than to any other atom, so a vacancy's is shared among its neighbours. The parts by angular momentum are those within its PAW sphere, which misses much of a diffuse orbital and can take in some of a neighbour's. Places are in Å from the defect's middle. They and the axes are in the Cartesian frame of the primitive cell below. A small v is a vacancy.", "notes": ["The a of Hg is rough here, as it leaves out the core's polarisation. VASP's term for that is 13% of it in r²SCAN and 33% of it in PBEsol.", "The quadrupole coupling of Al may be somewhat too small, through its PAW file."], "structure_in_HSE06": {"in_words": "One Hg lies on a 4-fold site of Al, with 4 N at 2.11 to 2.26 Å.", "atoms_as_element_x_y_z_spin": ["Hg 0.00 0.00 0.00 0.17", "N -0.15 2.02 -0.58 0.17", "N 1.67 -1.16 -0.58 0.17", "N -0.11 -0.08 2.25 0.53", "N -1.89 -1.10 -0.59 0.57"]}, "spin_on_all_atoms_by_element": {"HSE06": {"Al": 0.01, "Hg": 0.17, "N": 1.82}, "DD-PBE0": {"Al": 0.01, "Hg": 0.17, "N": 1.81}, "r²SCAN": {"Al": 0.02, "Hg": 0.18, "N": 1.8}, "PBEsol": {"Al": 0.06, "Hg": 0.2, "N": 1.74}, "PBEsol on the mesh": {"Al": 0.06, "Hg": 0.2, "N": 1.74}}, "isotopes": {"¹⁹⁹Hg": {"I": "1/2", "γ/2π_MHz/T": 7.712, "natural_abundance_percent": 16.87, "tests_on_radicals": {"with s-like spin": {"all_electron_a_in_HSE06_MHz": 6331, "VASP's_error_percent": {"HSE06": 7, "r²SCAN": 8, "PBEsol": 13}}, "VASP's_error_in_b_in_HSE06_percent": 9}}, "¹⁴N": {"I": "1", "γ/2π_MHz/T": 3.078, "Q_barn": 0.02044, "natural_abundance_percent": 99.632, "tests_on_radicals": {"with s-like spin": {"all_electron_a_in_HSE06_MHz": 127, "VASP's_error_percent": {"HSE06": 2, "r²SCAN": 13, "PBEsol": 5}}, "with pure p spin": {"all_electron_a_in_HSE06_MHz": 26.2, "VASP's_error_percent": {"HSE06": 6, "r²SCAN": 67, "PBEsol": 22}}, "VASP's_error_in_b_in_HSE06_percent": 3}}, "²⁷Al": {"I": "5/2", "γ/2π_MHz/T": 11.103, "Q_barn": 0.1466, "natural_abundance_percent": 100.0, "tests_on_radicals": {"with s-like spin": {"all_electron_a_in_HSE06_MHz": 640, "VASP's_error_percent": {"HSE06": -1, "r²SCAN": -5, "PBEsol": 0}}, "with pure p spin": {"all_electron_a_in_HSE06_MHz": -118, "VASP's_error_percent": {"HSE06": 4, "r²SCAN": 11, "PBEsol": -4}}, "VASP's_error_in_b_in_HSE06_percent": 0}}}, "about_the_shells": "No symmetry was imposed on the runs. The approximate point group has those of the crystal's operations that keep the nearby atoms within 0.07 Å (0.2 Å in a flexible network, if its bonds match), and the main spins and their couplings within 15%, in HSE06 or on a mesh if one was run. Spins and tensors are averaged over it, since the supercell and its k-point often have less symmetry than the defect. Where they split like nuclei by more than that, the group found is too low. A shell is the nuclei of one element that lie about as far from the defect's middle and whose principal values match within about 5% of the largest, by symmetry or by chance. Its values are their mean, and its place, neighbours and axis are those of one of them. Only the defect's own atoms, those with the most spin and the most strongly coupled are given, and none that lies nearly as close to the defect's image in the next cell. The values are for one frozen structure, whose spin can be gathered on fewer atoms than ESR finds. A real centre that hops or tunnels between like distortions shows their average, and one on another of the host's sites may differ.", "approximate_point_group": "Cs", "shells": [{"nucleus": "¹⁹⁹Hg", "count": 1, "role": "the defect's own", "place_Å": "0.00 0.00 0.00", "from_the_nearest_atom_with_the_most_spin_Å": 2.26, "neighbours": "4 N at 2.11 to 2.26 Å", "spin_on_each_atom": {"HSE06": 0.174, "DD-PBE0": 0.175, "r²SCAN": 0.183, "PBEsol": 0.199, "PBEsol on the mesh": 0.203}, "spin_in_its_sphere_in_HSE06": {"s": -0.04, "p": 0.069, "d": 0.149}, "isotropic_a_MHz": {"HSE06": -1516, "DD-PBE0": -1489, "r²SCAN": -1127, "PBEsol": -412, "PBEsol on the mesh": -419}, "axial_b_MHz": {"HSE06": -46.1, "DD-PBE0": -45.9, "r²SCAN": -41.0, "PBEsol": -35.4, "PBEsol on the mesh": -36.1}, "principal_values_in_HSE06_MHz": [-1608, -1471, -1469], "axis_of_b_in_HSE06": "-0.50 0.87 0.00"}, {"nucleus": "¹⁴N", "count": 2, "role": "the one with the most spin in HSE06", "place_Å": "-1.89 -1.10 -0.59", "neighbours": "3 Al at 1.89 to 1.92 Å and 1 Hg at 2.26 Å", "spin_on_each_atom": {"HSE06": 0.55, "DD-PBE0": 0.547, "r²SCAN": 0.504, "PBEsol": 0.413, "PBEsol on the mesh": 0.42}, "spin_in_its_sphere_in_HSE06": {"s": 0.013, "p": 0.37}, "isotropic_a_MHz": {"HSE06": 7.13, "DD-PBE0": 6.8, "r²SCAN": 15.1, "PBEsol": 5.13, "PBEsol on the mesh": 5.31}, "core's_part_of_a_in_HSE06_MHz": -13.5, "axial_b_MHz": {"HSE06": 13.1, "DD-PBE0": 13.1, "r²SCAN": 12.3, "PBEsol": 9.42, "PBEsol on the mesh": 9.69}, "principal_values_in_HSE06_MHz": [33.4, -6.42, -5.61], "axis_of_b_in_HSE06": "0.82 0.48 0.31", "quadrupole_coupling_eQVzz/h_MHz": {"HSE06": 5.49, "DD-PBE0": 5.48, "r²SCAN": 5.11, "PBEsol": 4.35, "PBEsol on the mesh": 4.45}, "η_in_HSE06": 0.04}, {"nucleus": "²⁷Al", "count": 2, "place_Å": "-1.67 -2.85 0.10", "from_the_nearest_atom_with_the_most_spin_Å": 1.89, "neighbours": "4 N at 1.87 to 1.89 Å", "spin_on_each_atom": {"HSE06": -0.002, "DD-PBE0": -0.001, "r²SCAN": -0.002, "PBEsol": 0.002, "PBEsol on the mesh": 0.002}, "spin_in_its_sphere_in_HSE06": {"s": -0.003, "p": -0.004, "d": 0.004}, "isotropic_a_MHz": {"HSE06": -12.2, "DD-PBE0": -12.1, "r²SCAN": -11.4, "PBEsol": -8.92, "PBEsol on the mesh": -8.17}, "axial_b_MHz": {"HSE06": 0.42, "DD-PBE0": 0.42, "r²SCAN": 0.33, "PBEsol": 0.32, "PBEsol on the mesh": 0.29}, "principal_values_in_HSE06_MHz": [-12.7, -12.5, -11.3], "axis_of_b_in_HSE06": "-0.05 0.96 -0.28", "quadrupole_coupling_eQVzz/h_MHz": {"HSE06": 3.71, "DD-PBE0": 3.7, "r²SCAN": 3.27, "PBEsol": 2.99, "PBEsol on the mesh": 2.96}, "η_in_HSE06": 0.92}, {"nucleus": "²⁷Al", "count": 2, "place_Å": "1.50 -1.02 2.62", "from_the_nearest_atom_with_the_most_spin_Å": 1.9, "neighbours": "4 N at 1.88 to 1.90 Å", "spin_on_each_atom": {"HSE06": -0.002, "DD-PBE0": -0.002, "r²SCAN": -0.002, "PBEsol": 0.001, "PBEsol on the mesh": 0.001}, "spin_in_its_sphere_in_HSE06": {"s": -0.002, "p": -0.004, "d": 0.003}, "isotropic_a_MHz": {"HSE06": -9.97, "DD-PBE0": -9.88, "r²SCAN": -9.27, "PBEsol": -6.96, "PBEsol on the mesh": -6.95}, "axial_b_MHz": {"HSE06": 0.37, "DD-PBE0": 0.37, "r²SCAN": 0.29, "PBEsol": 0.31, "PBEsol on the mesh": 0.32}, "principal_values_in_HSE06_MHz": [-10.3, -10.3, -9.23], "axis_of_b_in_HSE06": "0.83 -0.50 0.26", "quadrupole_coupling_eQVzz/h_MHz": {"HSE06": 4.82, "DD-PBE0": 4.81, "r²SCAN": 4.39, "PBEsol": 4.16, "PBEsol on the mesh": 4.2}, "η_in_HSE06": 0.03}, {"nucleus": "²⁷Al", "count": 1, "place_Å": "-1.72 -1.01 2.62", "from_the_nearest_atom_with_the_most_spin_Å": 1.9, "neighbours": "4 N at 1.88 to 1.90 Å", "spin_on_each_atom": {"HSE06": -0.001, "DD-PBE0": -0.001, "r²SCAN": -0.001, "PBEsol": 0.002, "PBEsol on the mesh": 0.002}, "spin_in_its_sphere_in_HSE06": {"s": -0.002, "p": -0.003, "d": 0.003}, "isotropic_a_MHz": {"HSE06": -9.47, "DD-PBE0": -9.36, "r²SCAN": -8.56, "PBEsol": -6.0, "PBEsol on the mesh": -6.36}, "axial_b_MHz": {"HSE06": 0.42, "DD-PBE0": 0.42, "r²SCAN": 0.36, "PBEsol": 0.43, "PBEsol on the mesh": 0.45}, "principal_values_in_HSE06_MHz": [-10.1, -9.72, -8.62], "axis_of_b_in_HSE06": "0.85 0.49 -0.19", "quadrupole_coupling_eQVzz/h_MHz": {"HSE06": 4.43, "DD-PBE0": 4.43, "r²SCAN": 4.06, "PBEsol": 3.89, "PBEsol on the mesh": 3.93}, "η_in_HSE06": 0.02}, {"nucleus": "²⁷Al", "count": 1, "place_Å": "-1.69 -0.99 -2.50", "from_the_nearest_atom_with_the_most_spin_Å": 1.92, "neighbours": "4 N at 1.87 to 1.92 Å", "spin_on_each_atom": {"HSE06": 0.0, "DD-PBE0": 0.001, "r²SCAN": 0.0, "PBEsol": 0.003, "PBEsol on the mesh": 0.003}, "spin_in_its_sphere_in_HSE06": {"s": -0.002, "p": -0.003, "d": 0.003}, "isotropic_a_MHz": {"HSE06": -9.43, "DD-PBE0": -9.32, "r²SCAN": -9.04, "PBEsol": -7.0, "PBEsol on the mesh": -6.8}, "axial_b_MHz": {"HSE06": 0.54, "DD-PBE0": 0.54, "r²SCAN": 0.48, "PBEsol": 0.54, "PBEsol on the mesh": 0.52}, "principal_values_in_HSE06_MHz": [-10.0, -9.91, -8.35], "axis_of_b_in_HSE06": "-0.14 -0.08 0.99", "quadrupole_coupling_eQVzz/h_MHz": {"HSE06": 6.51, "DD-PBE0": 6.5, "r²SCAN": 6.01, "PBEsol": 5.61, "PBEsol on the mesh": 5.57}, "η_in_HSE06": 0.29}, {"nucleus": "¹⁴N", "count": 2, "place_Å": "1.67 -1.16 -0.58", "from_the_nearest_atom_with_the_most_spin_Å": 3.52, "neighbours": "3 Al at 1.85 to 1.90 Å and 1 Hg at 2.11 Å", "spin_on_each_atom": {"HSE06": 0.175, "DD-PBE0": 0.175, "r²SCAN": 0.171, "PBEsol": 0.167, "PBEsol on the mesh": 0.167}, "spin_in_its_sphere_in_HSE06": {"s": 0.003, "p": 0.122}, "isotropic_a_MHz": {"HSE06": 1.26, "DD-PBE0": 1.17, "r²SCAN": 3.72, "PBEsol": 1.16, "PBEsol on the mesh": 1.17}, "core's_part_of_a_in_HSE06_MHz": -4.57, "axial_b_MHz": {"HSE06": 3.94, "DD-PBE0": 3.93, "r²SCAN": 3.71, "PBEsol": 3.2, "PBEsol on the mesh": 3.25}, "principal_values_in_HSE06_MHz": [9.14, -3.49, -1.87], "axis_of_b_in_HSE06": "0.88 -0.05 -0.47", "quadrupole_coupling_eQVzz/h_MHz": {"HSE06": 3.03, "DD-PBE0": 3.02, "r²SCAN": 2.9, "PBEsol": 2.63, "PBEsol on the mesh": 2.65}, "η_in_HSE06": 0.08}, {"nucleus": "²⁷Al", "count": 2, "place_Å": "1.46 2.68 0.09", "from_the_nearest_atom_with_the_most_spin_Å": 3.84, "neighbours": "4 N at 1.87 to 1.90 Å", "spin_on_each_atom": {"HSE06": 0.004, "DD-PBE0": 0.004, "r²SCAN": 0.004, "PBEsol": 0.006, "PBEsol on the mesh": 0.007}, "spin_in_its_sphere_in_HSE06": {"d": 0.003}, "isotropic_a_MHz": {"PBEsol": -2.24, "PBEsol on the mesh": -0.09}, "axial_b_MHz": {"HSE06": 0.51, "DD-PBE0": 0.52, "r²SCAN": 0.55, "PBEsol": 0.66, "PBEsol on the mesh": 0.62}, "principal_values_in_HSE06_MHz": [-4.26, -4.1, -2.65], "axis_of_b_in_HSE06": "0.76 0.58 0.29", "quadrupole_coupling_eQVzz/h_MHz": {"HSE06": -3.03, "DD-PBE0": -3.03, "r²SCAN": -2.89, "PBEsol": -2.92, "PBEsol on the mesh": -2.88}, "η_in_HSE06": 0.3}], "agreement_between_methods": {"about": "Each is against HSE06. The overlap is 1 − Σ|s − s′|/Σ(|s| + |s′|) over all atoms, and is 1 where their spins are the same. The counts and the mean are over the shells above that have a principal value of 5 MHz or more in HSE06, and the mean is of the changes' sizes, in the principal value whose axis lies nearest to that of HSE06's largest. DD-PBE0 has nearly HSE06's share of exact exchange in this host, so their agreement is little test.", "DD-PBE0": {"overlap_of_the_atoms'_spins": 1.0, "shells_with_the_same_sign_of_a": "7 of 7", "same_strongest_shell": true, "mean_change_in_the_largest_principal_value_percent": 1}, "r²SCAN": {"overlap_of_the_atoms'_spins": 0.95, "shells_with_the_same_sign_of_a": "7 of 7", "same_strongest_shell": true, "mean_change_in_the_largest_principal_value_percent": 13}, "PBEsol": {"overlap_of_the_atoms'_spins": 0.86, "shells_with_the_same_sign_of_a": "7 of 7", "same_strongest_shell": true, "mean_change_in_the_largest_principal_value_percent": 33}}, "host_crystal": {"space_group": "P6_3mc", "primitive_cell_Å": ["3.1071 0.0000 0.0000", "-1.5536 2.6908 0.0000", "0.0000 0.0000 4.9789"], "supercell_matrix": [[-4, 0, 0], [1, -2, 2], [2, 5, 0]], "nearest_image_Å": 12.4}, "run_times": ["a rough start in PBEsol or PBEsol+U, an HSE06 relaxation, and the couplings in HSE06 and then in the three other methods, and in PBEsol on a mesh, in VASP (160 atoms): 3,645 s on 16 vCPUs (AMD EPYC)."]}